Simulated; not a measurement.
{"formula": "Sr2Pd3GeSb4", "space_group": "P-4m2", "property": "Bader charges", "method": {"name": "r²SCAN, with Bader's analysis of the density", "program": "our DFT code", "known_error": "In our tests on over 100 crystals, our DFT code's and VASP's mean charges of an element differed by 0.01 e in the median, and by about 0.3 e at most, in perchlorates, where our DFT code's match a calculation with all the electrons."}, "notes": ["Sites are numbered by element in the order of the structure's list, and are given only where an element's atoms differ by 0.05 e or more.", "A Bader charge is not an oxidation state: in a salt it's usually smaller, and in an alloy it also counts how the atoms share the space.", "Our own script averages the atoms' charges, and gives any maximum of the density on a bond between two like atoms of a non-metal or metalloid to those atoms.", "Electrons between the atoms, as in an electride, count as an atom's unless the density has a maximum there.", "The values leave out spin–orbit coupling."], "structure": {"cell": {"a": 4.767, "c": 10.679}, "sites": [["Sr", "2g", 0, 0.5, 0.2496], ["Pd", "1a", 0, 0, 0], ["Pd", "2g", 0, 0.5, 0.6217], ["Ge", "1b", 0.5, 0.5, 0], ["Sb", "1c", 0.5, 0.5, 0.5], ["Sb", "1d", 0, 0, 0.5], ["Sb", "2g", 0, 0.5, 0.868]], "relaxed_in": "r²SCAN", "starting_structure": "a calculated one from the Alexandria database"}, "values": {"mean_charges_e": {"Sr": 1.45, "Pd": -0.7, "Ge": -0.2, "Sb": -0.15}, "charges_of_unlike_sites_e": {"Pd1": -0.62, "Pd2": -0.73, "Sb1": -0.08, "Sb2": -0.04, "Sb3": -0.25}, "mean_basin_volumes_Å3": {"Sr": 20.1, "Pd": 23.2, "Ge": 22.6, "Sb": 27.5}}, "ground_state": {"method": "r²SCAN", "program": "our DFT code", "energy_above_hull_meV_per_atom": 76, "magnetic_order": "none"}, "run_times": {"this_property": ["Our DFT code, r²SCAN single point with Bader charges (10 atoms, 384 k-points): 38 s on 4 vCPUs (AMD EPYC)."]}}